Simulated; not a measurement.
{"formula": "RbK3Au2Sb2", "space_group": "Pm", "property": "band gap", "method": {"name": "HSE06, without phonons or spin–orbit coupling, but for the values that name the coupling", "program": "dft", "known_error": "In our tests on 150 semiconductors to which it gave 1 to 4 eV, HSE06 missed the measured gap by 0.3 eV on average, and was up to about 1 eV too narrow in ionic ones."}, "notes": ["The change that spin–orbit coupling makes to the gap is from HSE06 made self-consistent with it.", "In our tests on 16 gaps under 4 eV, HSE06 with the coupling was 0.2 eV narrower than measured on average, and it can be 1 eV narrower in an ionic crystal.", "Coordinates of k are in the reciprocal axes of the conventional cell."], "values": {"band_gap_eV": 1.47, "gap_type": "indirect", "valence_top_at": "zone-boundary point k = (0.5, 0, −0.5)", "conduction_bottom_at": "Γ", "least_direct_gap_eV": 1.55, "least_direct_gap_at": "Γ", "band_gap_with_spin_orbit_eV": 1.4, "least_direct_gap_with_spin_orbit_eV": 1.48}, "structure": {"cell": {"a": 6.401, "b": 6.527, "c": 6.751, "beta": 106.55}, "sites": [["Rb", "1a", 0, 0, 0], ["K", "1a", 0.3478, 0, 0.6716], ["K", "1b", 0.0345, 0.5, 0.3141], ["K", "1b", 0.685, 0.5, 0.6434], ["Au", "2c", 0.5224, 0.2534, 0.1567], ["Sb", "1a", 0.7718, 0, 0.4321], ["Sb", "1b", 0.2596, 0.5, 0.8826]], "relaxed_in": "r²SCAN+rVV10", "starting_structure": "a calculated one from the Open Quantum Materials Database"}, "ground_state": {"method": "r²SCAN+rVV10", "program": "dft", "energy_above_hull_meV_per_atom": 3, "band_gap_eV": 1.19, "band_gap_with_spin_orbit_eV": 1.1, "magnetic_order": "none"}, "run_times": {"this_property": ["HSE06 single point with band energies, 2 runs (8 atoms): 6 s (20 k-points, bands at 1 k-point) and 31 s (60 k-points, bands at 6 k-points) on 16 vCPUs.", "HSE06+SOC single point with band energies (8 atoms, 20 k-points, bands at 1 k-point): 70 s on 16 vCPUs (Intel Xeon).", "Together these used 29 vCPU-minutes."]}}